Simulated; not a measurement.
{"material": "Im-3m Ta(110) on P4/mmm FePt(101)", "family": "joints between two conductors", "design": {"substrate": "FePt", "film": "Ta", "fit": 1}, "method": "One abrupt interface between two stoichiometric slabs in vacuum, at 0 K, with the film strained to the substrate. Indices are on the axes of each space group's standard setting. Each crystal was relaxed beforehand in r²SCAN+rVV10 in VASP. The learned potential PET-MAD ranked its faces and endings, and with D3 chose the arrangement, and but for magnetic metals and some other magnets set the film's thinning and inner displacements and each slab's far face, which DFT holds as they are. r²SCAN+rVV10 in our DFT code (PAW, 480 eV, dipole correction) relaxed up to 6 Å on each side of the interface, and the same atoms of each slab alone, for up to three pairs of endings. The values are those of the pair with the highest work of separation less the cost of its two cuts, which is the potential's less what the bare slabs gain in DFT.", "check_against_measurements": {"summary": "The works were compared with published values for 30 pairs. The 6 pairs of solid elements, whose values rest on estimated surface energies, were 0.27 J/m² off (root mean square), but the 24 of a metal on a carbide, nitride or boride, mostly measured as liquid drops and then raised by 28% (the median by which the solid metals' calculated surface energies exceed their liquids' measured surface tensions), were 1.3 J/m² too high on average, and their differences hardly beat predicting none (1.15 against 1.26 J/m²). The work functions of 41 faces, nearly all of elements, were 0.31 eV off, and 0.11 eV too low on average. Works between other compounds, and the distance, are unchecked. About a fifth of the library was added after this comparison: most of its magnets, ordered alloys and semimetals, every crystal of over 24 atoms, and those with Pr, Nd or a noble gas.", "properties": {"work of separation": {"bar": "missed, with an error in a change of 1.18 J/m², against a bar of 0.45 and 1.44 for predicting no change", "least_change_taken_as_resolved": "1.45 J/m²"}, "contact potential": {"bar": "missed, with an error in a change of 0.41 eV, against a bar of 0.30 and 0.82 for predicting no change", "least_change_taken_as_resolved": "0.45 eV"}}}, "warnings": ["Nothing tests how far the two crystals would react in time, or whether this interface could be grown. Other faces, endings or oxygen contents can give very different values."], "substrate": {"formula": "FePt", "space_group": "P4/mmm", "lattice_lengths_A": [2.727, 2.727, 3.709], "face": "(101)", "cells_in_the_ending": 1, "outer_planes_before_relaxing": "FePt, FePt at 2.2 Å", "on_the_relaxed_bare_face": "each element's outermost atom lies at a depth of 0.0 Å for Fe and 0.3 Å for Pt", "bare_work_function_eV": 4.78}, "film": {"formula": "Ta", "space_group": "Im-3m", "lattice_lengths_A": [3.294, 3.294, 3.294], "face": "(110)", "cells_in_the_ending": 1, "outer_planes_before_relaxing": "Ta, Ta at 2.3 Å", "note": "The lattice lengths are the unstrained crystal's, and the bare levels the strained film's.", "bare_work_function_eV": 4.95}, "fit": "5 cells of Ta(110) on 3 of FePt(101), with [1-1-3] along [1-1-1], in 37.7 Å² and 61 atoms; the film is strained by +1.4% and −3.2% in the plane and +0.9% along its normal", "values": {"work_of_separation_J_per_m2": 4.94, "shortest_distance_across_A": 2.55, "contact_potential_eV": 0.17}, "standard_errors": {}, "definitions": {"work_of_separation_J_per_m2": "The energy to part the interface into two relaxed slabs, with the film still strained.", "shortest_distance_across_A": "The shortest distance between an atom of the substrate and one of the film.", "contact_potential_eV": "The film's work function less the substrate's, on the bare faces that join."}, "search": ["the learned potential PET-MAD, with D3's dispersion, relaxed 32 placings, and has a work of separation of 5.42 J/m² for this one", "FePt ends, before relaxing and in one cell of its face, in FePt, FePt at 2.2 Å", "FePt's (101) is (111) on the fcc-like axes that are often used for it", "the potential has no spin, and was given Cr in place of Fe", "in the search, ferromagnetic FePt kept its bulk's structure throughout"], "other_endings": [], "bonding": "shortest distance across 2.55 Å (Ta–Fe, the film's atom first); contacts within 1.17 times their covalent radii and 0.7 Å of both atoms' shortest: Ta–Fe 13.3 per nm² at 2.55–3.10 Å, Ta–Pt 23.9 per nm² at 2.63–3.20 Å", "structure": {"cell_A": [[2.727, 4.604, 0.0], [-5.454, 4.604, 0.0], [0.0, 0.0, 35.84]], "symbols": "Fe Pt Fe Pt Fe Pt Fe Pt Fe Pt Fe Pt Fe Pt Fe Pt Fe Pt Fe Pt Fe Pt Fe Pt Fe Pt Fe Pt Fe Pt Fe Pt Fe Pt Fe Pt Ta Ta Ta Ta Ta Ta Ta Ta Ta Ta Ta Ta Ta Ta Ta Ta Ta Ta Ta Ta Ta Ta Ta Ta Ta", "substrate_atoms": 36, "positions_from_the_learned_potential_A": [[-2.73, 5.73, 6.62], [-1.36, 8.04, 6.62], [-2.73, 7.35, 8.82], [-1.36, 5.05, 8.82], [-2.73, 8.96, 11.01], [-1.36, 6.66, 11.01], [-2.73, 5.98, 13.21], [-4.09, 3.67, 13.21], [-2.73, 7.59, 15.41], [-1.36, 5.29, 15.41], [-2.73, 4.6, 17.61], [-1.36, 6.91, 17.61], [0.0, 1.13, 6.62], [1.36, 3.43, 6.62], [0.0, 2.75, 8.82], [-4.09, 5.05, 8.82], [-0.0, 4.36, 11.01], [-4.09, 6.66, 11.01], [0.0, 1.37, 13.21], [1.36, 3.67, 13.21], [-0.0, 2.99, 15.41], [-4.09, 5.29, 15.41], [0.0, 0.0, 17.61], [1.36, 2.3, 17.61], [0.0, 5.73, 6.62], [-1.36, 3.43, 6.62], [-2.73, 2.75, 8.82], [1.36, 5.05, 8.82], [-2.73, 4.36, 11.01], [-1.36, 2.06, 11.01], [-0.0, 5.98, 13.21], [-1.36, 3.67, 13.21], [-2.73, 2.99, 15.41], [1.36, 5.29, 15.41], [0.0, 4.6, 17.61], [-1.36, 2.3, 17.61], [2.2, 4.19, 29.22], [0.84, 3.27, 26.99], [2.2, 4.19, 24.61], [0.85, 3.27, 22.26], [2.06, 4.14, 19.92], [-0.53, 5.11, 29.22], [-1.89, 4.19, 26.99], [-0.53, 5.11, 24.61], [-1.9, 4.19, 22.25], [-0.6, 5.14, 19.91], [-3.26, 6.03, 29.22], [-4.62, 5.11, 26.99], [-3.25, 6.03, 24.61], [-4.64, 5.11, 22.27], [-3.27, 5.96, 19.93], [-0.53, 2.35, 29.22], [0.84, 6.03, 26.99], [-0.53, 2.35, 24.61], [0.83, 6.04, 22.26], [-0.46, 2.37, 19.96], [-3.26, 3.27, 29.22], [-1.89, 6.95, 26.99], [-3.25, 3.27, 24.61], [-1.88, 6.96, 22.25], [-3.27, 3.31, 19.9]], "relaxed_positions_A": [[-2.73, 5.73, 6.62], [-1.36, 8.04, 6.62], [-2.73, 7.35, 8.82], [-1.36, 5.05, 8.82], [-2.73, 8.96, 11.01], [-1.36, 6.66, 11.01], [-2.67, 6.02, 13.21], [-4.08, 3.71, 13.2], [-2.69, 7.58, 15.41], [-1.35, 5.32, 15.43], [-2.67, 4.52, 17.57], [-1.37, 6.84, 17.81], [0.0, 1.13, 6.62], [1.36, 3.43, 6.62], [0.0, 2.75, 8.82], [-4.09, 5.05, 8.82], [0.0, 4.36, 11.01], [-4.09, 6.66, 11.01], [-0.05, 1.38, 13.21], [1.36, 3.66, 13.21], [-0.07, 2.95, 15.43], [-4.07, 5.35, 15.35], [0.12, -0.11, 17.36], [1.38, 2.24, 17.71], [0.0, 5.73, 6.62], [-1.36, 3.43, 6.62], [-2.73, 2.75, 8.82], [1.36, 5.05, 8.82], [-2.73, 4.36, 11.01], [-1.36, 2.06, 11.01], [0.02, 6.01, 13.23], [-1.36, 3.7, 13.22], [-2.71, 2.99, 15.49], [1.35, 5.26, 15.4], [-0.05, 4.36, 17.52], [-1.41, 2.06, 17.8], [2.64, 4.29, 29.26], [1.27, 3.38, 27.03], [2.64, 4.3, 24.65], [1.3, 3.38, 22.28], [2.57, 4.26, 19.89], [-0.09, 5.21, 29.26], [-1.45, 4.3, 27.03], [-0.09, 5.22, 24.65], [-1.45, 4.3, 22.3], [-0.1, 5.27, 19.96], [-2.82, 6.14, 29.26], [-4.18, 5.22, 27.03], [-2.82, 6.14, 24.65], [-4.21, 5.2, 22.29], [-2.83, 6.09, 20.0], [-0.09, 2.45, 29.26], [1.27, 6.14, 27.03], [-0.09, 2.45, 24.65], [1.26, 6.15, 22.32], [-0.08, 2.51, 20.01], [-2.82, 3.37, 29.26], [-1.45, 7.06, 27.03], [-2.82, 3.37, 24.65], [-1.45, 7.05, 22.32], [-2.85, 3.37, 19.99]], "largest_force_eV_per_A": 0.042}, "run_times": ["structure search with the learned potential PET-MAD and D3 (61 atoms): 89 s on 16 vCPUs (AMD EPYC).", "r²SCAN+rVV10 relaxation of a slab in our DFT code, 4 runs (25 to 61 atoms): 33 to 1,199 s each on 16 vCPUs (Intel Xeon).", "r²SCAN+rVV10 single point of a slab in our DFT code, 3 runs (25 to 61 atoms): 33 to 391 s each on 16 vCPUs (Intel Xeon)."]}